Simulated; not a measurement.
{"material": "amorphous Al₀.₆Ti₀.₄O₁.₇ on 4H-SiC", "family": "amorphous insulators on GaN and silicon carbide", "design": {"channel": "4H-SiC", "host": "Al", "guest": "Ti", "share": 0.4, "nitrogen": 0}, "what": "band alignment of amorphous Al₀.₆Ti₀.₄O₁.₇ on 4H-SiC(0001)", "method": "The line-up is the mean of 10 stacks in r²SCAN, and the insulator's edges are the median of 6 vibrating cells in dielectric-dependent PBE0. All were quenched with the learned potential PET-MAD. The channel's edges are HSE06's, with spin–orbit coupling. The code is our DFT code, but for the channel's lattice and spin–orbit shift and the permittivity, which are VASP's. The interfaces are abrupt, with no interlayer. A stack has a gap if r²SCAN gives it over 0.3 eV at its one k-point. The others are averaged in, and the barriers are unsound if they are the majority. The optical permittivity is from r²SCAN in VASP.", "check_against_measurements": {"summary": "Barriers for holes were compared with 18 photoemission values from three groups, mostly of simple oxides on GaN. A change of insulator within one group's values was 0.63 eV off, against 1.03 eV for predicting no change, but among the metal oxides alone it was hardly better than predicting no change. Barriers for electrons failed the same check (1.6 eV off, no better than no change), and oxynitrides, the interface's own dipole and the other properties are unchecked.", "properties": {"barrier for holes": {"bar": "missed, with an error in a change of 0.63 eV, where 0.5 was allowed and predicting no change gives 1.03", "least_change_taken_as_resolved": "0.65 eV"}}, "failed": {"barrier for electrons": "an error in a change of 1.63 eV, against a bar of 0.50 and 1.60 for predicting no change"}}, "known_limit": "Against 12 measured cases on GaN and SiC, ten of this method's conduction edges were within about 0.8 eV, as often high as low. MgO's was about 3 eV too low, and that of an oxide of Al and Ti 1.5 eV too high. So a change in the barrier for electrons between insulators was no better than predicting none.", "caveats": ["By our own rule, a cell is partly crystallised if its cations' strongest Bragg peak is over half a perfect crystal's. Glassy ones have 0.15 to 0.4 of it, and some lie between.", "The hybrid's gaps of these glasses can miss those of real films by about 2 eV either way. Silica's is 9.9 eV against a measured 8.9 (Afanas'ev and Stesmans, 2000), and MgO's barriers on GaN are 2.3 eV for holes and 0.1 for electrons, against a measured 1.2 and 2.8 (Supardan and colleagues, 2019)."], "why_null": "On GaN, this method put the conduction edge about 3 eV too low for MgO, and 1.5 eV too high for an oxide of Al and Ti, so it gives no barrier for electrons for insulators like those.", "against_photoemission": "This very pair wasn't compared. In the check's Al₂O₃ on 4H-SiC, the insulator's conduction edge over the channel's valence edge is 0.82 eV below one group's measured value, and the barrier for holes is 0.71 eV above one group's measured value. This design may miss by another amount.", "percent_of_stacks_with_a_gap": 100.0, "channel_gap_ev": 3.137, "values": {"electron_barrier_ev": null, "hole_barrier_ev": 2.567, "insulator_gap_ev": 5.855, "density_g_cm3": 3.096, "optical_permittivity": 3.406}, "standard_errors_of_sampling": {"electron_barrier_ev": null, "hole_barrier_ev": 0.09, "insulator_gap_ev": 0.078, "density_g_cm3": 0.024, "optical_permittivity": 0.023}, "partly_crystallised_but_counted_with_the_rest": {"stacks": "1 of 10", "cells_of_the_glass": "0 of 6"}, "definitions": "The barrier for holes is the channel's valence edge less the insulator's, and that for electrons is the insulator's conduction edge less the channel's. By our own rule, the glass's valence edge passes over one filled level for every 20 anions, which in oxides usually puts it 0.2 to 0.7 eV under the highest, and with nitrogen can put it further. Its conduction edge passes over up to as many empty levels that are spread over fewer than ten atoms.", "run_times": ["r²SCAN and HSE06 on the channel's crystal in our DFT code (8 atoms): 8 s on 16 vCPUs (Intel Xeon).", "melt, quench and vibrations of the glass with PET-MAD, 6 runs (116 atoms): 2,642 to 3,675 s each on 4 vCPUs (AMD EPYC).", "r²SCAN relaxation of the glass in our DFT code, 6 runs (116 atoms): 158 to 396 s each on 16 vCPUs (AMD EPYC, Intel Xeon).", "levels of the glass in our DFT code, once with HSE06 and twice with dielectric-dependent PBE0, 6 runs (116 atoms): 231 to 496 s each on 16 vCPUs (AMD EPYC, Intel Xeon).", "melt and quench of the insulator on the channel with PET-MAD, 10 runs (288 atoms): 1,000 to 1,535 s each on 16 vCPUs (AMD EPYC, Intel Xeon).", "r²SCAN relaxation of the stack in our DFT code, 10 runs (384 atoms): 175 to 485 s each on 16 vCPUs (AMD EPYC, Intel Xeon)."]}